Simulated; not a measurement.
{"conductor": "TaSi2 (C40)", "space_group": "P6_222 (180)", "shape": "a free-standing wire along [2-1-10]", "atoms_in_the_bare_cut's_repeat": "Ta12Si24", "nominal_diameter_nm_at_r²SCAN's_lattice": 1.18, "series": ["The wires of TaSi2 (C40) along [2-1-10]", "Conductors' bare wires of about 1.25 nm in diameter"], "about": "The ballistic conductance counts the channels that are open along the current, with the atoms at rest. It's the most that this perfect periodic structure could pass, with ideal contacts, and isn't a resistivity: a real line conducts far less once it's longer than a mean free path, and roughness can scatter its surface's states most.", "method": "Plane-wave PAW DFT in VASP, in r²SCAN, PBEsol and RPBE, at 450 eV, with the datasets Si and Ta_pv, about 11 Å of vacuum and no dipole correction. The structure is r²SCAN's, and in PBEsol and RPBE it's scaled evenly to that method's own bulk volume, without being relaxed again. The self-consistent run, which gives the work function, has a Gaussian smearing of 0.06 eV, and k-points that span 60 Å or more. In its fixed potential we took the bands and their slopes at 42 k-points in r²SCAN, on a mesh that is 3 times as fine near the Fermi level. Our own script then continued each level linearly across its cell of that mesh, found the chemical potential at 300 K, and averaged the number of open channels over the electrons' energies. The bulk's values are calculated likewise, along the same direction. The nominal diameter and cross-section are those of a cylinder that holds the conductor's atoms at the bulk's mean volume for an atom. The excess energy is at 0 K, over as much of the bulk crystal as its atoms make. 1 fΩ m² is 10⁻¹⁵ Ω m², and one quantum is 77.5 µS.", "structure_found_by": "Of the round cuts of about this diameter through the crystal, we took the one that breaks the fewest bonds for its girth and keeps near the formula, by a count of bonds and not by DFT. It keeps r²SCAN's bulk lattice along its axis, in the shortest repeat. PBEsol relaxed all its atoms, both as cut and from a shaken start with no symmetry. The shaken one ended no lower, to within 10 meV, so r²SCAN then relaxed the other. Longer repeats and other packings weren't searched, so it needn't be the lowest form, and a real wire might reconstruct or break up. r²SCAN's relaxation has 0.1 eV of smearing, and k-points that span 80 Å or more. With those it also tried a start with parallel moments and one with mixed signs. The cell is 0.072 eV lower with moments, so it was relaxed again with them, and the other methods start from those. Each method's final run also started from larger moments, whose state is taken, with no further relaxation, if it's over 3 meV lower. Another magnetic order may be lower still.", "tests": "Our sums gave free electrons' exact conductance within 1% in one, two and three dimensions, but they can miscount at a node or a small gap, usually upwards, unless the mesh there is very fine. Several metals' bulk conductances are within about 1% of those that a second code, our DFT code, gave by another method, and CoSi's and CuAl2's within 3%. A finer mesh moved most tested bulks' by at most about 1%. In six wires, of Cu, Ru, Mo, NiAl, CoSi and NbAs, a cutoff of 600 eV, 5 Å more vacuum or denser k-points in the self-consistent run moved r²SCAN's conductance by at most 1.3%, its excess energy by 0.2% and its work function by 0.09 eV (2%). Two other settings matter more. ", "lab_check": "The conductance hasn't been checked against measurements. The work functions missed our check, on 24 clean faces of ten elements, in films of 1.5 nm or more, against Derry, Kern and Worth's recommended values (as arXiv:1902.07811 quotes them). On average r²SCAN's were 0.28 eV (5.9%) off, PBEsol's 0.20 eV (4.2%) and RPBE's 0.41 eV (8.7%), mostly too low, where our mark was 5%. Their changes between faces were 38 to 43% off, against a mark of 35%, though about 89% had the right sign.", "doubts": ["Some of these results are doubtful; see the notes after them."], "results": {"r²SCAN": {"ballistic_conductance_along": {"[2-1-10]": {"in_quanta_of_2e2_over_h": 2.78, "per_area_of_the_cross_section_per_fOhm_m2": 0.198, "the_bulk's_per_fOhm_m2": 0.373, "over_the_bulk's": 0.531, "quanta_with_the_chemical_potential_shifted_by_eV": {"-0.2": 3.06, "-0.1": 3.65, "+0.1": 2.2, "+0.2": 1.84}, "percent_in_the_up_spin": 46, "conductivity_over_the_bulk's_if_all_states_had_one_lifetime": 0.257}}, "density_of_states_at_the_chemical_potential_per_eV_and_atom_of_the_conductor": 0.336, "the_bulk's_density_of_states": 0.301, "work_function_eV": 4.39, "excess_energy_eV_per_atom": 0.743, "excess_energy_per_nominal_surface_J_m2": 2.42, "moments_in_the_atoms'_spheres_muB": {"least": -0.04, "most": 0.18, "sum": 0.22}}, "PBEsol": {"lengths_scaled_by": 0.9975, "ballistic_conductance_along": {"[2-1-10]": {"in_quanta_of_2e2_over_h": 2.83, "per_area_of_the_cross_section_per_fOhm_m2": 0.203, "the_bulk's_per_fOhm_m2": 0.374, "over_the_bulk's": 0.544, "quanta_with_the_chemical_potential_shifted_by_eV": {"-0.2": 3.34, "-0.1": 3.21, "+0.1": 2.61, "+0.2": 2.26}, "percent_in_the_up_spin": 56, "conductivity_over_the_bulk's_if_all_states_had_one_lifetime": 0.229}}, "density_of_states_at_the_chemical_potential_per_eV_and_atom_of_the_conductor": 0.509, "the_bulk's_density_of_states": 0.326, "work_function_eV": 4.39, "excess_energy_eV_per_atom": 0.801, "excess_energy_per_nominal_surface_J_m2": 2.63, "moments_in_the_atoms'_spheres_muB": {"least": -0.01, "most": 0.11, "sum": 0.24}}, "RPBE": {"lengths_scaled_by": 1.0097, "ballistic_conductance_along": {"[2-1-10]": {"in_quanta_of_2e2_over_h": 2.9, "per_area_of_the_cross_section_per_fOhm_m2": 0.203, "the_bulk's_per_fOhm_m2": 0.37, "over_the_bulk's": 0.549, "quanta_with_the_chemical_potential_shifted_by_eV": {"-0.2": 3.47, "-0.1": 3.48, "+0.1": 2.21, "+0.2": 2.22}, "percent_in_the_up_spin": 54, "conductivity_over_the_bulk's_if_all_states_had_one_lifetime": 0.242}}, "density_of_states_at_the_chemical_potential_per_eV_and_atom_of_the_conductor": 0.499, "the_bulk's_density_of_states": 0.338, "work_function_eV": 4.25, "excess_energy_eV_per_atom": 0.665, "excess_energy_per_nominal_surface_J_m2": 2.13, "moments_in_the_atoms'_spheres_muB": {"least": -0.01, "most": 0.16, "sum": 0.35}}, "PBEsol+SOC": {"no_result": "It's magnetic in PBEsol, and we added spin–orbit coupling only where there are no moments."}}, "agreement_on_the_conductance_per_area": {"[2-1-10]": {"range_across_methods_as_percent_of_their_mean": 3, "it_is": "below the bulk's in every method"}}, "inside_the_wire": {"about": "In r²SCAN. The shares of the conductance along [2-1-10] weigh each state by its projections on the atoms' spheres, which favour d orbitals.", "a_bond_joins_atoms_of_the_ideal_cut_within_A": 3.13, "percent_of_the_bulk's_bonds_lost": 21, "mean_change_in_a_bond's_length_percent": -0.7, "widest_distance_across_between_nuclei_A": 11.9, "percent_of_atoms_that_lost_a_bond": 69, "percent_of_the_conductance_on_those": 82}, "structure_in_r²SCAN": {"repeat_A": [[4.7827, 0.0, 0.0]], "currents'_directions": {"[2-1-10]": [1.0, 0.0, 0.0]}, "atoms_A": [["Ta", 3.669, 6.434, 10.163], ["Si", 1.17, 4.979, 10.17], ["Ta", 1.247, 6.386, 8.011], ["Si", 3.679, 5.033, 7.98], ["Si", 3.66, 3.746, 10.147], ["Si", 1.351, 7.844, 10.108], ["Si", 1.063, 3.774, 7.973], ["Si", 3.563, 7.746, 7.961], ["Si", 0.035, 5.702, 12.309], ["Ta", 2.397, 4.35, 12.363], ["Si", 2.462, 7.316, 12.318], ["Si", 3.611, 9.235, 10.082], ["Ta", 1.197, 2.27, 10.073], ["Si", 1.429, 9.131, 7.827], ["Ta", 3.381, 2.383, 7.933], ["Si", 0.07, 5.735, 5.73], ["Si", -0.071, 2.869, 12.306], ["Ta", 0.076, 8.499, 12.263], ["Ta", 2.462, 4.277, 5.944], ["Si", 2.521, 6.941, 5.739], ["Si", 0.091, 3.167, 5.666], ["Ta", 0.088, 8.371, 5.878], ["Ta", 1.237, 10.417, 9.954], ["Si", 3.638, 1.219, 10.28], ["Si", 2.431, 9.836, 12.179], ["Ta", 1.4, 6.288, 14.359], ["Si", 3.806, 5.199, 14.532], ["Si", 2.304, 1.561, 12.349], ["Ta", 3.752, 10.26, 7.787], ["Si", 0.894, 1.354, 7.386], ["Si", 0.815, 3.558, 14.615], ["Si", 3.73, 7.636, 14.58], ["Si", 2.453, 9.367, 5.5], ["Si", 2.046, 1.642, 5.347], ["Si", 0.9, 8.852, 14.798], ["Ta", 3.182, 2.722, 14.364]], "their_moments_muB": [0.01, 0.0, 0.0, 0.0, 0.0, 0.0, 0.0, 0.0, 0.0, 0.0, 0.0, 0.0, 0.0, 0.0, 0.0, 0.0, 0.0, -0.01, 0.01, 0.0, 0.0, 0.0, 0.16, 0.0, 0.0, -0.02, 0.0, 0.0, 0.17, 0.0, 0.0, -0.02, 0.0, 0.0, -0.01, 0.0]}, "notes_on_the_results": {"doubts": ["An atom moved by 0.8 Å from the ideal cut, so this has partly rebuilt itself, and may no longer have the named faces or the crystal's packing.", "It has moments in r²SCAN, unlike the bulk in these runs. r²SCAN tends to overestimate a metal's moments, so they may be too large or spurious."]}, "run_times": ["r²SCAN relaxation of a bulk crystal, in VASP, 2 runs (9 atoms): 101 to 241 s each on 16 vCPUs (AMD EPYC).", "r²SCAN bands of a bulk crystal, in VASP (9 atoms): 383 s on 32 vCPUs (Intel Xeon).", "PBEsol relaxation of a bulk crystal, in VASP, 2 runs (9 atoms): 39 to 92 s each on 16 vCPUs (AMD EPYC).", "PBEsol bands of a bulk crystal, in VASP (9 atoms): 187 s on 32 vCPUs (AMD EPYC).", "RPBE relaxation of a bulk crystal, in VASP, 2 runs (9 atoms): 45 to 143 s each on 16 vCPUs (AMD EPYC, Intel Xeon).", "RPBE bands of a bulk crystal, in VASP (9 atoms): 181 s on 32 vCPUs (AMD EPYC).", "PBEsol bands with spin–orbit coupling of a bulk crystal, in VASP (9 atoms): 596 s on 32 vCPUs (AMD EPYC).", "PBEsol relaxation of a wire, in VASP, 2 runs (36 atoms): 2,380 to 2,683 s each on 32 vCPUs (AMD EPYC).", "r²SCAN relaxation of a wire, in VASP, 2 runs (36 atoms): 2,997 to 4,758 s each on 32 vCPUs (AMD EPYC, Intel Xeon).", "r²SCAN single point of a wire, in VASP, 3 runs (36 atoms): 1,525 to 1,732 s each on 32 vCPUs (AMD EPYC).", "r²SCAN bands of a wire, in VASP (36 atoms): 6,937 s on 32 vCPUs (Intel Xeon).", "r²SCAN single point of a bulk crystal, in VASP (9 atoms): 495 s on 16 vCPUs (AMD EPYC).", "PBEsol bands of a wire, in VASP (36 atoms): 3,534 s on 32 vCPUs (AMD EPYC).", "PBEsol single point of a wire, in VASP (36 atoms): 575 s on 32 vCPUs (AMD EPYC).", "PBEsol single point of a bulk crystal, in VASP (9 atoms): 226 s on 16 vCPUs (AMD EPYC).", "RPBE bands of a wire, in VASP (36 atoms): 3,889 s on 32 vCPUs (AMD EPYC).", "RPBE single point of a wire, in VASP (36 atoms): 584 s on 32 vCPUs (AMD EPYC).", "RPBE single point of a bulk crystal, in VASP (9 atoms): 144 s on 16 vCPUs (Intel Xeon)."]}